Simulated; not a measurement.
{"formula": "Ba2MoF8", "space_group": "C2/m", "property": "magnetic ground state among collinear orders", "method": {"name": "r²SCAN+U (U = 2.7 eV on Mo)", "program": "dft", "known_error": "On oxides and halides with a U in our tests, it told rightly whether a magnet has a net moment or is an antiferromagnet in 158 of 184, missed measured ordered moments by 0.3 μB on average, and gave an order to 10 of 11 that really have none. Its competing phases and elements may have used any of our builds. Put on one zero, their energies agreed within 0.13 meV per atom in nine of ten, but about one magnetic run in fifty ended in another state."}, "notes": ["The moments are spins alone, and a site's is that within a sphere whose radius is about 0.4 of its atom's shortest bond. That holds only a third to three quarters of a 4d or 5d ion's spin.", "The gap in r²SCAN+U may be too narrow, but a U on Mo or W can also open a gap in a crystal that is really a metal."], "caution": "Some of these results are doubtful; see the notes after them.", "values": {"magnetic_order": "ferromagnetic", "kind_of_order_is_decided_in_this_method": false, "net_moment_μB_per_formula_unit": 2.0, "magnetisation_T": 0.12, "site_moments_μB": {"Mo": 1.08}, "list_of_orders": [{"order": "spins opposed in all of the Mo–Mo pairs at 4.96 Å and all at 6.70 Å", "energy_meV_per_magnetic_atom": -0.2}, {"order": "spins opposed in all of the Mo–Mo pairs at 4.96 Å and half at 6.70 Å", "energy_meV_per_magnetic_atom": -0.2}, {"order": "spins opposed in all of the Mo–Mo pairs at 4.96 Å and none at 6.70 Å", "energy_meV_per_magnetic_atom": -0.2}, {"order": "parallel spins", "energy_meV_per_magnetic_atom": 0}]}, "structure": {"cell": {"a": 10.755, "b": 7.99, "c": 4.962, "beta": 109.28}, "sites": [["Ba", "4i", 0.3367, 0, 0.6404], ["Mo", "2a", 0, 0, 0], ["F", "4i", 0.1107, 0, 0.7652], ["F", "4i", 0.4107, 0, 0.1924], ["F", "8j", 0.1224, 0.168, 0.2492]], "relaxed_in": "r²SCAN+U (U = 2.7 eV on Mo)", "starting_structure": "a calculated one from the Alexandria database"}, "ground_state": {"method": "r²SCAN+U", "program": "dft", "energy_above_hull_meV_per_atom": 34}, "notes_on_the_results": {"notes": ["By their coarse meshes of k-points, the list's energies can be several meV off.", "The lowest orders that were compared lie within 1 meV per magnetic atom of each other, so in this method the crystal would order only below about 10 K, if at all, unless other pairs of spins couple more strongly.", "The magnetic order is undecided, since the lowest states are too close to rank with confidence. One of them has opposed spins and no net moment, and the values are for another.", "No state is clearly lower than this one, of those found from seven collinear starts. The list's distances and energies, per Mo, are from rougher runs with fewer k-points, on the structure relaxed from parallel spins. With the full k-points, and relaxed only where that promised a gain, the best other state lies 0.2 meV per Mo lower. That is so slight that parallel spins are shown by convention. The gap depends on the order: in r²SCAN+U and on the same k-points, another state, with opposed spins and no net moment, has a gap that is 0.09 eV wider. The list leaves out further states, from 0.0 up.", "The electrons with a U may settle in several states, and this is the lowest that a search found in this cell. A run that starts from free atoms' orbitals, with high parallel spins, ends instead in another insulating state. That lies 4 meV per atom above the lowest state that a search of the orbitals finds, with both on a starting guess that a learned potential had relaxed and DFT hadn't."]}}